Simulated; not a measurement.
{"formula": "Tl3MnPa2S6", "space_group": "C2/m", "property": "relaxed structure and formation energy", "method": {"name": "r²SCAN+rVV10", "program": "dft", "known_error": "On compounds of Pa to Cm in our tests, with or without rVV10, it missed over 50 measured formation enthalpies by 0.07 to 0.08 eV per atom and 147 volumes by 2.2% on average. Its competing phases and elements may have used any of our builds. Put on one zero, their energies agreed within 0.13 meV per atom in nine of ten, but about one magnetic run in fifty ended in another state."}, "notes": ["A learned potential took the relaxation's first steps, and DFT finished it. No distortion of lower symmetry was looked for, except any that an order of spins or orbitals brings, so the crystal may be unstable against one.", "The values with spin–orbit coupling rest on a further run, with no atom moved and the spins started along c. All the others leave it out. With Pa to Cm we haven't tested the coupling's effect on the formation energy against measurement, and it can differ much between functionals and between programs.", "The hull is built from a list of measured and predicted phases of these elements, in the same method. Most of those were relaxed by a learned potential and then loosely by DFT, which in a few left the potential's cell as it was.", "In our tests the cohesive energies of 22 transition metals missed by 0.4 eV per atom on average, and a compound carries its elements' errors in proportion.", "In our tests the cohesive energies of Th to Cm missed by up to 1 eV per atom.", "Without spin–orbit coupling, which lowers free atoms of Tl, Pb, Bi and Po, the cohesive energy is too high.", "A label such as Tl1 counts that element's sites, in the structure's order.", "Our list of phases has no other structure of this formula, so none was compared.", "Few compounds of Pa have been made, so a missing competing phase is likelier than usual.", "A partly filled 5f shell has several states in r²SCAN, and a calculation can end in one that is up to 0.1 eV per atom above the lowest, with another gap and another ranking of the magnetic orders.", "The moments on protactinium are the spins alone, without the orbital moment, which opposes the spin and is usually as large or larger. The real moments on protactinium, and their order, may be quite different, or they may vanish.", "Protactinium has no stable isotope, so this crystal is radioactive.", "Its gap is called direct or indirect in the zone of the magnetic cell, which is twice as large as the crystal's primitive cell and folds its bands. r²SCAN puts the filled 5f levels of protactinium too high and the empty ones too low, so the real gap may be much wider than r²SCAN's.", "Its two gaps alone don't show whether spin–orbit coupling has inverted the bands.", "r²SCAN+rVV10 can choose the wrong magnetic order, or give one to a crystal that really has none."], "values": {"formation_energy_eV_per_atom": -1.19, "energy_above_hull_meV_per_atom": 83, "cohesive_energy_eV_per_atom": 4.75, "band_gap_eV": 0.17, "gap_is_direct": true, "least_direct_gap_eV": 0.17, "density_g_per_cm3": 7.34, "volume_Å3_per_atom": 24.93, "magnetic_order": "antiferromagnetic", "kind_of_order_is_decided_in_this_method": true, "net_moment_μB_per_formula_unit": 0.0, "formation_energy_with_spin_orbit_eV_per_atom": -1.159, "band_gap_with_spin_orbit_eV": 0.11, "dimensions_of_bonding": 3, "is_polar": false, "nearest_neighbours_Å": {"Mn–S": 2.63, "Pa–S": 2.74, "Tl–S": 3.17}, "neighbours": {"Tl1": "6 S (4 at 3.19 and 2 at 3.26 Å)", "Tl2": "6 S (2 at 3.17, 2 at 3.19 and 2 at 3.28 Å)", "Mn": "6 S (4 at 2.63 and 2 at 2.65 Å) [MnS₆ octahedron]", "Pa": "6 S at 2.74 Å, 3 Pa (1 at 3.87 and 2 at 3.88 Å) and 3 Mn at 3.88 Å [PaS₆ octahedron, angles 85 to 92°]", "S1": "1 Mn at 2.65 Å, 2 Pa at 2.74 Å and 3 Tl (2 at 3.17 and 1 at 3.26 Å)", "S2": "1 Mn at 2.63 Å, 2 Pa at 2.74 Å and 3 Tl (2 at 3.19 and 1 at 3.28 Å)"}, "shortest_distances_of_other_pairs_Å": {"Tl–Tl": 3.86}, "lowest_mixture_of_other_formulas": [{"formula": "Tl4PaS4", "space_group": "C2/m", "share_of_atoms": 0.375, "formation_energy_eV_per_atom": -0.97, "structure_is_by_analogy": true}, {"formula": "PaS2", "space_group": "P-62m", "share_of_atoms": 0.375, "formation_energy_eV_per_atom": -1.935, "structure_is_by_analogy": true}, {"formula": "MnS", "space_group": "F-43m", "share_of_atoms": 0.167, "formation_energy_eV_per_atom": -1.103, "structure_is_from": "the Materials Project"}, {"formula": "Tl", "share_of_atoms": 0.083}], "energy_above_that_mixture_meV_per_atom": 83}, "structure": {"cell": {"a": 6.722, "b": 11.623, "c": 7.978, "beta": 106.29}, "sites": [["Tl", "2a", 0, 0, 0], ["Tl", "4g", 0, 0.334, 0], ["Mn", "2d", 0, 0.5, 0.5], ["Pa", "4h", 0, 0.1664, 0.5], ["S", "4i", 0.2453, 0, 0.7003], ["S", "8j", 0.2262, 0.3396, 0.6976]], "relaxed_in": "r²SCAN+rVV10", "before_relaxation": {"source": "a calculated one from the Alexandria database", "space_group": "C2/m", "cell": {"a": 6.748, "b": 11.693, "c": 8.149, "beta": 106.07}, "sites": [["Tl", "2a", 0, 0, 0], ["Tl", "4g", 0, 0.3353, 0], ["Mn", "2d", 0, 0.5, 0.5], ["Pa", "4h", 0, 0.1669, 0.5], ["S", "4i", 0.2385, 0, 0.6873], ["S", "8j", 0.2253, 0.3376, 0.6889]]}}, "notes_on_the_results": {"notes": ["Through its 6 S, each Tl shares edges with 6 Tl, 2 Mn and 4 Pa, and corners with 2 Mn and 4 Pa. Through its 6 S, Mn shares edges with 6 Tl and 6 Pa, and corners with 6 Tl. Through its 6 S, Pa shares edges with 6 Tl, 3 Mn and 3 Pa, and corners with 6 Tl.", "The formation energy is relative to hcp Tl, antiferromagnetic δ-Mn (lower in r²SCAN+rVV10 than its usual form), tetragonal Pa and orthorhombic S₈.", "The MnS in the mixture lies 13 meV per atom below its usual form, which is in space group Fm-3m (COD 9008675)."]}, "run_times": {"relaxation_and_ground_state": ["The learned potential PET-OMat, first guess at the structure, which DFT may not use (12 atoms): 8 s on 4 vCPUs (AMD EPYC).", "r²SCAN+rVV10 single point, 4 runs (12 atoms, spin-polarised): from 7 s (48 k-points, light settings) to 14 s (30 k-points) on 4 vCPUs (AMD EPYC), summing to 38 s.", "r²SCAN+rVV10 single point, 13 runs (spin-polarised): from 7 s (12 atoms, 60 k-points, light settings) to 50 s (24 atoms, 24 k-points, light settings) on 16 vCPUs, summing to 5.2 min.", "r²SCAN+rVV10 relaxation, 4 runs (spin-polarised): from 28 s (24 atoms, 45 k-points, 5 steps) to 59 s (12 atoms, 180 k-points, 2 steps) on 16 vCPUs (Intel Xeon), summing to 2.8 min.", "r²SCAN+rVV10 single point with band energies, 3 runs (24 atoms, spin-polarised): from 38 s (32 k-points, bands at 6 k-points) to 80 s (80 k-points, bands at 67 k-points) on 16 vCPUs, summing to 2.6 min.", "r²SCAN+rVV10+SOC single point with band energies, 2 runs (24 atoms, 32 k-points): 44 s (with a search for the band edges over many further k-points) and 67 s (bands at 6 k-points) on 16 vCPUs.", "Together these used 3.4 vCPU-hours."]}}